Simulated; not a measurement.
{"formula": "CuAlSe2", "space_group": "I-42d", "property": "the gap and the moments in a hybrid functional", "method": {"name": "a hybrid functional, starting from the crystal as relaxed in r²SCAN", "program": "dft", "settings": {"hybrid": "PBE0"}, "run_in": "PBE0", "as_run": ["The DFT code calculated the crystal as relaxed in r²SCAN, with no atom moved, in PBE0, which has 25% exact exchange at every range, with the rest of exchange and correlation from PBE."], "in_general": "Bands and any moments are made self-consistent in the hybrid from the ground state's magnetic order, with atoms held and without spin–orbit coupling. The less a crystal screens, the more exact exchange it needs. In our tests against 125 nonmagnetic solids' measured gaps, HSE06 was mostly nearer where PBE0 gave under 5 eV, which averaged 0.5 too wide. PBE0 was nearer above. Beyond 6.5 eV both fell short. The DFT code gives the levels and the moments, and our own scripts find the band edges among them."}, "notes": ["The DFT code calculated the crystal as relaxed in r²SCAN, with no atom moved, in PBE0, which has 25% exact exchange at every range, with the rest of exchange and correlation from PBE."], "structure": {"cell": {"a": 5.595, "c": 11.049}, "sites": [["Cu", "4a", 0, 0, 0], ["Al", "4b", 0, 0, 0.5], ["Se", "8d", 0.2526, 0.25, 0.125]], "relaxed_in": "r²SCAN", "starting_structure": "a measured one from the Crystallography Open Database"}, "values": {"band_gap_by_PBE0_in_eV": 2.93}, "notes_on_the_results": {"notes": ["Band gap (PBE0): 2.93 eV, direct, at Γ. r²SCAN's own gap is 1.50 eV, and direct."]}, "run_times": {"this_calculation": ["PBE0 single point with band energies (8 atoms, 5×5×5 k-mesh, bands at 4 k-points): 1.8 min on 16 vCPUs (Intel Xeon)."]}}